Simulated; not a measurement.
{"formula": "Mg2HgCdS4", "space_group": "I-42m", "property": "orbital make-up of the electronic states", "method": {"name": "r²SCAN, with Löwdin's projections of the states", "program": "our DFT code", "known_error": "In our tests on 61 crystals, our DFT code and VASP agreed within 0.05 eV on a centre and 1 point on a share nine times in ten, but another choice of orbitals often changes a share by 10 to 60% of itself, and typically moves a centre by 0.1 eV, or by 0.3 for an early metal's d and 0.7 for a metal's p."}, "notes": ["Our DFT code projects the states on free atoms' orbitals, made orthogonal by Löwdin's method, and our own script averages over energy, so counts and shares are approximate.", "A shell's centre is the mean energy of the middle 80% of its filled states, over all its element's atoms, and its marks are the means around their 10% and 90% points. Its count includes its share of the bonds, so a formally empty shell has one too.", "In our tests against measurement (in arXiv:1505.05245 and arXiv:2007.11150), r²SCAN put the d states of Zn and Cd 1.6 to 3.2 eV too high.", "Energies are from the valence-band top, and states are counted down to −17 eV. A shell may have gaps between its marks, so its centre is a mean and needn't be a level. Weight in a distant band can pull a mark far out, and the centre too.", "The shares of the highest filled and the lowest empty state are means over any states that are degenerate with them. Those within 0.3 eV can differ, since a flatter band nearby can outweigh that state.", "These states are calculated without spin–orbit coupling, which would split Hg 5d.", "The remaining notes are on the crystal's structure and ground state.", "The gap in r²SCAN is typically 20 to 30% too narrow, by our tests."], "caution": "Some of these results are doubtful; see the notes after them.", "structure": {"cell": {"a": 5.798, "c": 11.477}, "sites": [["Mg", "4d", 0, 0.5, 0.25], ["Hg", "2a", 0, 0, 0], ["Cd", "2b", 0, 0, 0.5], ["S", "8i", 0.2479, 0.2479, 0.3674]], "relaxed_in": "r²SCAN", "starting_structure": "a calculated one from the Alexandria database"}, "values": {"filled_shells": {"Hg 5d": {"electrons_per_atom": 10.0, "centre_eV": -5.79, "lower_mark_eV": -6.0, "upper_mark_eV": -4.3}, "Cd 4d": {"electrons_per_atom": 10.0, "centre_eV": -7.37, "lower_mark_eV": -7.4, "upper_mark_eV": -7.0}, "S 3p": {"electrons_per_atom": 5.3, "centre_eV": -1.81, "lower_mark_eV": -4.2, "upper_mark_eV": -0.5}}, "shares_within_0.3_eV_of_the_valence_band_top_percent": {"S 3p": 90, "Hg 5d": 6, "Cd 4d": 2, "the rest": 3}, "shares_within_0.3_eV_of_the_conduction_band_bottom_percent": {"S 3p": 16, "the rest": 84}, "shares_of_the_highest_filled_state_percent": {"S 3p": 91, "Hg 5d": 6, "Cd 4d": 2, "the rest": 2}, "shares_of_the_lowest_empty_state_percent": {"S 3p": 10, "the rest": 90}}, "ground_state": {"method": "r²SCAN", "program": "our DFT code", "energy_above_hull_meV_per_atom": 27, "magnetic_order": "none"}, "notes_on_the_results": {"notes": ["The rest of the states lies in shells that aren't named, such as most elements' outer s, or in no orbital, as between the atoms. At the conduction-band bottom it is so large that the named shells are a poor description. Most metals' empty p shells aren't projected on, so their neighbours' counts and shares take in part of that weight."]}, "run_times": {"this_property": ["Our DFT code, r²SCAN single point with density of states (8 atoms, 5×5×5 k-mesh, 11×11×11 k-mesh for the density of states): 17 s on 16 vCPUs (Intel Xeon)."]}}